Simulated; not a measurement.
{"series": "Ta(N(CH3)2)2*, on the clean faces of conductors", "what_changes": "the face", "about": "These values are gathered from the members' own records, and the series may have further members that aren't given here. A pair of members is compared in the methods that have both. The methods disagree on it if two put it in opposite orders, each by more than any stated margin, and it's otherwise too close to tell if one is within that margin. Signs are counted likewise. A percentage is null where the mean size is within the margin. Agreement between methods doesn't show that they're right.", "quantities": [{"quantity": "the energy of Ta(solid) + 4 CH4(g) + 2 NH3(g) → Ta(N(CH3)2)2* + 5 H2(g), in eV", "methods_and_checks": ["Plane-wave PAW DFT. rev-vdW-DF2 made the structures and vibrations, from starts that learned potentials proposed, and r²SCAN+rVV10, optB88-vdW and RPBE are single points on those structures. optB88-vdW is close kin to rev-vdW-DF2, so their agreement shows little, and RPBE has no dispersion, so it binds large fragments too weakly. A star marks what is adsorbed. Each fragment is alone in its cell on a clean face, where a film that grows is crowded and rough. Energies are electronic, with no zero-point energy unless they say so. Against 9 binding energies of H, O and small molecules on Ru, Rh and Ir, derived from measurements, the mean absolute error was 0.33 eV (29% of the mean size) in rev-vdW-DF2, 0.49 (43%) in r²SCAN+rVV10, 0.33 (29%) in optB88-vdW and 0.29 (25%) in RPBE. In rev-vdW-DF2, all of them were too strong. RPBE's error is mostly that of NH₃ and two alkanes, which it binds too weakly or not at all. In rev-vdW-DF2, 7 differences between them of over 0.2 eV (0.61 on average) were 25% off, and 100% had the right sign. So rev-vdW-DF2 missed our pass mark (0.2 eV and 25%, with differences under 50% off and 85% right in sign). Trends between faces are barely tested. No measured case had a halogen, a precursor or a large ligand, or was on Mo or a compound. In all 26 whole reactions that were checked against tabulated enthalpies (of metal halides, carbonyls and RuO₄), all four methods put the way from the gaseous precursor to the film too far uphill, by a mean 1.6 to 1.9 eV a molecule (47% to 57% of the mean size). Their spread doesn't show this error, and how it's shared among the steps is unknown."], "members": [{"member": "Al₃Ta(110)", "rev-vdW-DF2": 2.71, "r²SCAN+rVV10": 3.14, "optB88-vdW": 2.51, "RPBE": 4.69}, {"member": "TaSi₂(10-12)", "rev-vdW-DF2": 1.54, "r²SCAN+rVV10": 1.79, "optB88-vdW": 1.41, "RPBE": 3.34}, {"member": "ε-TaN(10-11)", "rev-vdW-DF2": 1.15, "r²SCAN+rVV10": 1.39, "optB88-vdW": 0.91, "RPBE": 3.32}], "agreement": {"margin": 0.05, "all methods but RPBE": {"on_each_member's_sign": {"agree": 3, "disagree": 0}, "on_each_pair's_order": {"agree": 3, "disagree": 0}}, "all methods": {"on_each_member's_sign": {"agree": 3, "disagree": 0}, "on_each_pair's_order": {"agree": 2, "disagree": 0, "too_close_to_tell": 1}}, "r²SCAN+rVV10 against rev-vdW-DF2": {"on_each_member's_sign": {"agree": 3, "disagree": 0}, "on_each_pair's_order": {"agree": 3, "disagree": 0}, "mean_difference": 0.307, "mean_absolute_difference_as_percent_of_the_mean_size": 17.0, "mean_absolute_difference_in_changes_between_members_as_percent_of_their_mean_size": 12.2}, "optB88-vdW against rev-vdW-DF2": {"on_each_member's_sign": {"agree": 3, "disagree": 0}, "on_each_pair's_order": {"agree": 3, "disagree": 0}, "mean_difference": -0.19, "mean_absolute_difference_as_percent_of_the_mean_size": 10.6, "mean_absolute_difference_in_changes_between_members_as_percent_of_their_mean_size": 7.1}, "RPBE against rev-vdW-DF2": {"on_each_member's_sign": {"agree": 3, "disagree": 0}, "on_each_pair's_order": {"agree": 2, "disagree": 0, "too_close_to_tell": 1}, "mean_difference": 1.98, "mean_absolute_difference_as_percent_of_the_mean_size": 110.2, "mean_absolute_difference_in_changes_between_members_as_percent_of_their_mean_size": 23.7}}}]}